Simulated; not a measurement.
{"formula": "BaMg5As4", "space_group": "P-3m1", "property": "point defect", "of": {"defect": "Al on Mg's site", "site": ["Mg", "2d", "1/3", "2/3", 0.2051]}, "method": {"name": "HSE06 supercell at one k-point, with the atoms held where r²SCAN left them after a search in PBEsol, and corrected for its size", "program": "VASP 6.6.1, with our DFT code for the band gap and the permittivities, and pydefect 0.10.1 for the correction"}, "notes": ["Charges from +1 to −1 were calculated, in a supercell of 70 atoms whose images lie 11.6 Å apart. There, at one mean-value k-point, away from Γ, VASP relaxed twelve defect structures with PBEsol, and then, with r²SCAN, the best at each charge that the defect held. A relaxation stops, often at its first step in the second functional, once it is predicted to gain under 4 meV more in the first or 8 meV in the second, and that gain is counted. One that runs out of steps may have up to 50 meV left. The size correction (after Kumagai and Oba) uses a static permittivity of 19.5 to 19.7 by axis. Of three sites it is on the one that is lowest at a charge of +1, by 0.17 and 1.25 eV in PBEsol. Its other charges were started only there, and on another site its levels may differ.", "Only the nearest neighbours are listed, so longer bonds may be left out.", "A shallow level's depth isn't the hybrid's own, since the model takes its mass and permittivity from the study in r²SCAN.", "The remaining notes are on the crystal's structure and ground state.", "The gap in r²SCAN is typically 20 to 30% too narrow, by our tests."], "caution": "Some of these results are doubtful; see the notes after them.", "structure": {"cell": {"a": 4.373, "c": 14.499}, "sites": [["Ba", "1a", 0, 0, 0], ["Mg", "1b", 0, 0, 0.5], ["Mg", "2d", "1/3", "2/3", 0.2051], ["Mg", "2d", "1/3", "2/3", 0.6627], ["As", "2d", "1/3", "2/3", 0.3931], ["As", "2d", "1/3", "2/3", 0.8507]], "relaxed_in": "r²SCAN", "starting_structure": "a calculated one, made by putting other elements into a structure from the Materials Project or the Crystallography Open Database and relaxing it with the learned potential PET-OMat"}, "values": {"host_band_gap_eV": 1.38, "stable_charges": [1, 0], "transition_levels": [{"charges": "+1/0", "above_valence_band_eV": 1.37, "below_conduction_band_eV": 0.02, "kind": "shallow donor"}]}, "ground_state": {"method": "r²SCAN", "program": "our DFT code", "energy_above_hull_meV_per_atom": 27, "magnetic_order": "none"}, "notes_on_the_results": {"notes": ["VASP then ran HSE06 on two of the defect's structures and on the perfect cell, with the atoms held. Those are the states that were stable in r²SCAN or might become so, and the hybrid hasn't tested any other charge. The valence-band top is the perfect cell's highest level, moved by r²SCAN's step from its k-point to the true top, and the gap of 1.4 eV is HSE06's by our DFT code.", "As the Fermi level rises through the gap, the defect's charge goes from +1 to 0. (+1/0) is shallow: no deeper state of its electron was found, and a hydrogen-like model with a calculated band mass of 0.44 free-electron masses binds it by roughly 0.016 eV. No negative state was found to be stable in the gap.", "Counting from the valence-band top, the study from r²SCAN's energies, in the same gap, has (+1/0) shallow, about 0.016 eV from the conduction-band bottom by a hydrogen-like model.", "At a charge of +1, it has 4 As at 2.54 Å and 3 Mg at 3.19 Å, where Mg had 4 As at 2.65 to 2.73 Å and 3 Mg at 3.17 Å.", "In HSE06 some of the charge is in a band at a charge of 0, so that state is left out.", "At a charge of −1 the extra electrons spread widely from each of the search's usual starting structures that settled in PBEsol, whose conduction band lies too low. So four distorted starting structures were relaxed again at a k-point where that band lies 0.54 eV higher. None gave a settled structure with those electrons localised in the gap. A DX centre isn't ruled out.", "These further numbers aren't settled. A state at a charge of 0 isn't counted, since some of the charge is in a band. If it is counted, then by HSE06's own states, at +1 and 0, (+1/0) lies 0.04 eV below the conduction-band bottom. The energy of so spread an electron depends on the cell. At its one k-point, the perfect crystal's lowest empty level lies 0.17 eV above the conduction-band bottom, and the electron gains up to 0.08 eV by exchange with itself."], "on_the_method": {"known_error": "Twenty donors' levels were 0.13 eV from measured ones on average, but the eight deeper than 0.1 eV were 0.3 off and the worst 1.2."}}, "run_times": {"this_property": ["Our DFT code, r²SCAN single point (10 atoms, 54 k-points): 6 s on 4 vCPUs (AMD EPYC).", "Our DFT code, HSE06 single point with band energies (10 atoms, 72 k-points, bands at 1 k-point): 47 s on 16 vCPUs (AMD EPYC).", "Our DFT code, r²SCAN single point with band energies (10 atoms, 98 k-points, bands at 4 k-points): 7 s on 4 vCPUs (AMD EPYC).", "Our DFT code, r²SCAN DFPT Γ-point phonons, permittivity and Born charges with their ground state (10 atoms, 72 k-points, 300-point k-mesh for the density and further k-points of its own for the field's response): 47 s on 16 vCPUs (AMD EPYC).", "pydefect, finite-size charge corrections, 12 runs: 2 to 3 s each on 4 vCPUs, summing to 27 s.", "Its runs, timed or not, include those on the perfect crystal, and the semilocal search for the defect's structures."]}}